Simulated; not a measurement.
{"formula": "CsCoScSe3", "space_group": "Cmcm", "property": "lattice thermal conductivity", "of": {"temperature_K": 600}, "method": {"name": "the phonons' Boltzmann equation with three-phonon, four-phonon and isotope scattering but none by spins, and wave-like tunnelling between branches, on forces from r²SCAN+rVV10", "program": "The DFT code, phono3py 4.13 and FourPhonon 1.3, with our own scripts for the force constants", "known_error": "In our tests near 300 K, some in PBEsol, crystals that were too anharmonic for this method or had imaginary modes came out at 0.3 to 4 times the measured value."}, "notes": ["The crystal is taken as perfectly ordered, and any mixing of its elements on one kind of site, as in a solid solution, would usually lower the conductivity, and greatly if their masses differ widely.", "An element's sites are numbered in the order in which the structure lists them.", "Wavevectors q are in the reciprocal axes of the conventional cell.", "The remaining notes are on the crystal's structure and ground state.", "r²SCAN's large moments can open a gap in a chalcogenide or pnictide of Fe, Co or Ni that is really a metal, as FeSe is, though a real gap may also be over twice as wide.", "r²SCAN+rVV10 can choose the wrong magnetic order, or give one to a crystal that really has none."], "caution": "Some of these results are doubtful; see the notes after them.", "structure": {"cell": {"a": 3.94, "b": 15.848, "c": 10.371}, "sites": [["Cs", "4c", 0, 0.2578, 0.25], ["Co", "4c", 0, 0.5351, 0.25], ["Sc", "4a", 0, 0, 0], ["Se", "4c", 0, 0.9464, 0.25], ["Se", "8f", 0, 0.3866, 0.5539]], "relaxed_in": "r²SCAN+rVV10", "starting_structure": "a calculated one, made by putting other elements into a structure from the Materials Project or the Crystallography Open Database and relaxing it with the learned potential PET-OMat"}, "values": {"conductivity_W_per_m_K": null}, "ground_state": {"method": "r²SCAN+rVV10", "program": "dft", "energy_above_hull_meV_per_atom": 0, "magnetic_order": "antiferromagnetic"}, "notes_on_the_results": {"notes": ["The conductivity isn't settled, since in displacements as large as thermal motion's at 600 K the cubic forces are 32.3% of the harmonic ones, and we trust force constants of the lattice at rest only up to 30%. Its phonons' widths are on average 3.9% of their frequencies. The fitted force constants give no imaginary phonon.", "The solution itself came to 1.05 W/(m K), as a mean over directions. That and the figures below may be far off, and count as no values. In our tests, crystals that were too anharmonic mostly came out at 0.4 to 0.9 times their measured conductivities, but CuI at 4 times. The force constants were fitted to the forces in 58 randomly displaced supercells, with Born charges found by perturbation theory with PBEsol+U, on the crystal as relaxed in that, with a U of 3.32 eV on Co.", "By direction, the solution came to 1.60 W/(m K) along a, 0.47 along b and 1.08 along c.", "The forces are those of the antiferromagnetic state that was calculated, at 0 K. Its spins then have less symmetry than the crystal, so the fit averages the force constants over their domains, and misses the harmonic forces by 0.2%. Heat that the spins carry is left out, and so is their scattering of phonons. That scattering would lower the lattice's part, above all where the spins are disordered. In our test at 300 K, MnF₂, MnO and MnTe, and NiO and Fe₂O₃ with a U, came out at 0.7 to 1.4 times their measured conductivities, but Cr₂O₃ at 3.4 times.", "The heat capacity is 1.52 MJ/(m³ K). In displacements as large as classical thermal motion's, the cubic forces are 32% of the harmonic ones. The strongest bonds set that figure, which says little of a loosely held atom. Over all the modes, most of which carry little heat, the phonons' widths are on average 3.9% of their frequencies. Four-phonon collisions make 20% of the scattering of those that carry the heat.", "Half of the heat is carried by phonons below 49 cm⁻¹, and nine tenths below 142, in a spectrum that reaches 283. Half is carried by free paths of over 5.0 nm, in modes that hold 3.3% of the heat capacity. Half is carried by phonons that are faster than 1.6 km/s, and half by those that live longer than 3.5 ps. These medians follow whichever modes still carry the heat, so more scattering can raise them. Those figures are of the mean over directions. In the worst one, half of the heat is carried by modes that hold 0.30% of the heat capacity, and the carriers' velocities have a median component that way of 1.4 km/s, and their lifetimes a median of 6.0 ps. In the best, those are 2.6%, 1.4 km/s and 3.4 ps.", "By frequency, in steps of 25 cm⁻¹ from zero, the shares of the heat are 25, 26, 19, 10, 7, 3, 1, 2 and 2%, with 4% above 225. By branch, counted from the lowest at each wavevector, the first 6 carry 11, 20, 19, 5, 4 and 3%, and the other 30 together 38%.", "These are the 8 modes with the largest shares of the heat on this mesh of 630 wavevectors, each with its number of equivalent wavevectors, its frequency, speed and lifetime, and their joint share: branch 3 at q = (1/15, 0, 0), ×2, 22 cm⁻¹, 3.8 km/s, 38 ps, 4.4%; branch 2 at q = (0, 0, 1/7), ×2, 10 cm⁻¹, 2.1 km/s, 100 ps, 2.7%; branch 3 at q = (1/15, 0, 1/7), ×4, 27 cm⁻¹, 3.5 km/s, 14 ps, 2.2%; branch 2 at q = (1/15, 0, 0), ×2, 12 cm⁻¹, 2.1 km/s, 56 ps, 2.0%; branch 2 at q = (1/15, 1/3, 0), ×4, 18 cm⁻¹, 1.9 km/s, 31 ps, 1.8%; branch 3 at q = (0, 0, 1/7), ×2, 19 cm⁻¹, 3.8 km/s, 19 ps, 1.6%; branch 2 at q = (1/15, 0, 1/7), ×4, 18 cm⁻¹, 2.4 km/s, 21 ps, 1.6%; branch 1 at q = (1/15, 1/3, 1/7), ×8, 19 cm⁻¹, 1.8 km/s, 19 ps, 1.6%. The modes nearest Γ also stand for the longer waves that the mesh misses, so their shares, and those of the lowest frequencies, depend on the mesh. The four-phonon rates are sampled at random, so the lifetime and share of a mode that is scattered mostly that way can be far off.", "It would be 26% higher without four-phonon scattering, 1% higher with one isotope of each element, and 2% lower by relaxation times, which treat every collision as resisting the flow. Tunnelling between modes gives 13% of it, or 0.13 W/(m K), which is left out of the shares of the heat above. Our own correction for the longest sound waves, which phono3py's mesh samples poorly, gives 8% of the conductivity. In grains of 100 nm, whose walls scatter every phonon, it is 0.91 W/(m K), or 87% as much. That includes 0.13 W/(m K) of tunnelling, which was calculated again with the walls' scattering added to the modes' widths. Of the heat in those grains, tunnelling aside, half is carried below 58 cm⁻¹ and nine tenths below 183, and the lowest three branches carry 42%. With tunnelling, the conductivity within such a grain is 1.39 W/(m K) along a, 0.41 along b and 0.95 along c. Tunnelling isn't calculated again for the mean values without four-phonon scattering and with one isotope of each element, but is held at 0.13 W/(m K).", "By the fitted force constants, the lowest optical mode at Γ is 46 cm⁻¹, with 47% of its kinetic energy on Cs and 37% on Se (25% on Se2 and 13% on Se1); and the lowest mode of the waves that double the cell, at q = (0, 0, 1/2), is 28 cm⁻¹, moving the atoms mostly along b, with 49% of its kinetic energy on Se (33% on Se2 and 17% on Se1), 31% on Cs and 11% on Co. Under 40 cm⁻¹ the fit can be off by tens of cm⁻¹, and can hide a weak instability. A mode can be low because its atoms are heavy, so these shares needn't show which atom is held most loosely.", "A separate calculation of its harmonic spectrum, by frozen waves, found no imaginary mode at its own wavevectors."]}, "run_times": {"this_property": ["Drawing of randomly displaced supercells: 2 s on 4 vCPUs (AMD EPYC).", "r²SCAN+rVV10 single point, 62 runs (spin-polarised): from 28 s (72 atoms, 4 k-points) to 11 min (120 atoms, 9 k-points) on 16 vCPUs, summing to 2.3 h.", "PBEsol+U single point, 4 runs (24 atoms, spin-polarised): from 34 s (8 k-points, light settings) to 55 s (16 k-points) on 4 vCPUs (Intel Xeon), summing to 2.9 min.", "PBEsol+U single point, 2 runs (24 atoms, spin-polarised): 17 s (60 k-points) and 77 s (64 k-points) on 16 vCPUs.", "PBEsol+U search for the lowest filling of the orbitals, 2 runs (24 atoms, 4 k-points, spin-polarised, light settings): 33 s to 2.8 min each on 4 vCPUs (Intel Xeon).", "PBEsol+U relaxation (24 atoms, 36 k-points, spin-polarised, 5 steps): 48 s on 16 vCPUs (Intel Xeon).", "PBEsol+U single point with band energies, 3 runs (24 atoms, 60 k-points, spin-polarised): from 19 s (bands at 10 k-points) to 2.6 min (bands at 69 k-points) on 16 vCPUs, summing to 4.3 min.", "PBEsol+U DFPT permittivity and Born charges with their ground state (24 atoms, 45 k-points, further k-points of its own for the field's response, spin-polarised): 18 min on 16 vCPUs (Intel Xeon).", "phono3py and FourPhonon, phonon Boltzmann transport with three-phonon scattering and randomly sampled four-phonon processes, after a fit of force constants to given forces (12 atoms, 630 three-phonon q-points): 3.3 min on 16 vCPUs (AMD EPYC).", "Together these used 45 vCPU-hours."]}}